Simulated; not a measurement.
{"formula": "As4S4", "space_group": "C2/c", "property": "Bader charges", "method": {"name": "r²SCAN+rVV10, with Bader's analysis of the density", "program": "our DFT code", "known_error": "In our tests on over 100 crystals, our DFT code's and VASP's mean charges of an element differed by 0.01 e in the median, and by about 0.3 e at most, in perchlorates, where our DFT code's match a calculation with all the electrons."}, "notes": ["A Bader charge is not an oxidation state: in a salt it's usually smaller, and in an alloy it also counts how the atoms share the space.", "Our own script averages the atoms' charges, and gives any maximum of the density on a bond between two like atoms of a non-metal or metalloid to those atoms."], "caution": "The crystal's structure or ground state is in some doubt; see the notes after the results.", "values": {"mean_charges_e": {"As": 0.57, "S": -0.57}, "mean_basin_volumes_Å3": {"As": 22.9, "S": 27.2}}, "structure": {"cell": {"a": 9.956, "b": 9.287, "c": 8.893, "beta": 102.72}, "sites": [["As", "8f", 0.0027, 0.2048, 0.4462], ["As", "8f", 0.1622, 0.4038, 0.3735], ["S", "4e", 0, 0.0528, 0.25], ["S", "4e", 0, 0.5564, 0.25], ["S", "8f", 0.2015, 0.3047, 0.1587]], "relaxed_in": "r²SCAN+rVV10", "starting_structure": "a measured one from the Crystallography Open Database"}, "ground_state": {"method": "r²SCAN+rVV10", "program": "our DFT code", "energy_above_hull_meV_per_atom": 0, "magnetic_order": "none"}, "notes_on_the_results": {"notes": ["The remaining notes are on the crystal's structure and ground state.", "In our tests on crystals of molecules, so narrow a gap in r²SCAN+rVV10 was typically 25 to 40% narrower than HSE06's, which may itself be too narrow."]}, "run_times": {"this_property": ["Our DFT code, r²SCAN+rVV10 single point with Bader charges (16 atoms, 120 k-points): 23 s on 16 vCPUs (AMD EPYC)."]}}